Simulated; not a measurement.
{"formula": "GaAlSb2", "space_group": "P-4m2", "property": "a dopant's or impurity's charge states, levels and formation energy", "of": {"defect": "As on Sb's site"}, "series": ["Guests on Sb's site in GaAlSb2 (P-4m2)", "As on Sb's site in different crystals"], "results": {"r²SCAN+rVV10": {"method": {"name": "r²SCAN+rVV10 supercell at one k-point, searched from several starting structures in PBEsol, corrected for its size, and set against HSE06's band edges, with the energies of the states that are stable or nearly so from a larger supercell of 96 atoms at four k-points", "program": "VASP 6.6.1 for the supercells and the alignment of the band edges, and our DFT code for the host's permittivities, gap in HSE06 and competing phases, with our own scripts for the search, the relaxations and the size correction", "known_error": "As it's run here, against 16 measured levels of s and p elements on a site (12 in Si or Ge), this method was 0.09 eV off on average, or 7% of the gap (34% at worst), where guessing mid-gap is 31% off. That passed our mark. It gave no value for 2 more. The tests of the method as it's run here weren't blind: the calculation, and our rules for which values count, were refined after results on those cases had been seen, though nothing was fitted to them. Formation energies were checked only for 8 interstitial 3d metals in Si, and were 0.43 eV (16%) from measured ones on average, and mostly too low.", "formation_energies": "They are VASP's, all raised by 0.03 eV, which is our DFT code's difference from it on single points at a charge of 0, each with its own elements. That is because VASP's PAW files here are lighter."}, "values": {"host_band_gap_in_HSE06_eV": 1.09, "stable_charges": [0], "transition_levels": [], "formation_energy_with_fermi_level_at_valence_band_top_eV": {"0": 0.33}, "formation_energy_with_fermi_level_in_mid_gap_eV": 0.33, "growth_for_these_energies": {"favours_the_defect": "most", "chemical_potentials_from_elements_at_0_K_eV": {"As": -1.15, "Sb": -0.41}, "in_equilibrium_with": ["solid AlSb from the Materials Project", "solid AlAs from the Materials Project"]}}, "bader_charges": {"method": "Bader's partition of r²SCAN+rVV10's density in our DFT code, on VASP's structures and spins, in units of e. They are usually much smaller than formal charges.", "by_the_cell's_charge": {"0": {"guest": -1.4, "atom_that_it_replaces": -1.12, "nearest_neighbours": [{"element": "Ga", "count": 2, "mean_charge": 0.5, "in_the_perfect_crystal": 0.4}, {"element": "Al", "count": 2, "mean_charge": 1.88, "in_the_perfect_crystal": 1.84}]}}}, "second_code": {"method": "Our DFT code repeated the stable states in r²SCAN+rVV10 as single points on VASP's structures and spins, with its own PAW files and its own energies of the elements. It then searched each for a lower electronic state, with the spin free and the atoms held. The structures, the band edges, any change in a larger supercell and any hydrogen-like estimate are taken from the first calculation, so those aren't checked.", "formation_energy_from_the_elements_in_mid_gap": {"VASP_eV": -0.43, "dft_eV": -0.41, "difference_as_percent": 6.5}, "search_by_charge": {"0": "It found no state more than 0.05 eV lower."}}}, "HSE06": {"method": {"name": "HSE06 supercell at one k-point, with the atoms relaxed from where r²SCAN+rVV10 left them after a search in PBEsol, and corrected for its size, with r²SCAN+rVV10's changes of energy in a larger supercell of 96 atoms at four k-points", "program": "Our DFT code, after the semilocal runs in VASP 6.6.1, with our own scripts for the search, the relaxations and the size correction", "known_error": "As it's run here, against 18 measured levels of s and p elements on a site (13 in Si or Ge), this method was 0.08 eV off on average, or 9% of the gap (36% at worst), and mostly too high, where guessing mid-gap is 32% off. That passed our mark. The tests of the method as it's run here weren't blind: the calculation, and our rules for which values count, were refined after results on those cases had been seen, though nothing was fitted to them."}, "values": {"host_band_gap_eV": 1.09, "stable_charges": [0], "transition_levels": []}}, "DD-RSH-CAM": {"method": {"name": "DD-RSH-CAM supercell at one k-point, with the atoms relaxed from where r²SCAN+rVV10 left them after a search in PBEsol, and corrected for its size, with r²SCAN+rVV10's changes of energy in a larger supercell of 96 atoms at four k-points", "program": "Our DFT code, after the semilocal runs in VASP 6.6.1, with our own scripts for the search, the relaxations and the size correction", "known_error": "As it's run here, against 16 measured levels of s and p elements on a site (13 in Si or Ge), this method was 0.10 eV off on average, or 10% of the gap (42% at worst), and mostly too high, where guessing mid-gap is 31% off. That passed our mark. It gave no value for 2 more. The tests of the method as it's run here weren't blind: the calculation, and our rules for which values count, were refined after results on those cases had been seen, though nothing was fitted to them."}, "values": {"host_band_gap_eV": 1.16, "stable_charges": [0], "transition_levels": []}}}, "agreement": "The functionals r²SCAN+rVV10, HSE06 and DD-RSH-CAM agree that this defect stays neutral, with no donor or acceptor level. These results aren't independent: the hybrids start from r²SCAN+rVV10's structures and spins, or from each other's, and try no other charge, and r²SCAN+rVV10 takes HSE06's band edges.", "formation_energy_from_the_elements_in_mid_gap": {"about": "The guest comes from its element at 0 K, and any atom that it replaces returns to its own, so no compound limits their chemical potentials. The Fermi level is in the middle of HSE06's gap, and each method has its own lowest charge there. The elements have r²SCAN's structures and magnetic orders in each method, but for weak moments and moves worth under 0.05 eV, and any change that r²SCAN found in a larger supercell is added in each. Unless it's noted otherwise, the r²SCAN and rev-vdW-DF2 values are VASP's, shifted by our DFT code's difference from it on single points in r²SCAN. The HSE06 value comes from the same code and supercells as its levels, with no dispersion forces. The rev-vdW-DF2 value comes from single points in VASP on r²SCAN's structures and spins, at each charge within 0.5 eV of the lowest in r²SCAN. HSE06's and rev-vdW-DF2's formation energies haven't been checked against measurements.", "r²SCAN+rVV10": {"program": "VASP, shifted towards our DFT code", "charge": 0, "energy_eV": -0.41}, "HSE06": {"program": "our DFT code", "charge": 0, "energy_eV": -0.38, "by_charge_with_fermi_level_at_valence_band_top_eV": {"0": -0.38}}, "rev-vdW-DF2": {"program": "VASP, shifted towards our DFT code", "charge": 0, "energy_eV": -0.5}, "agreement": {"on_the_sign": "they agree", "spread_eV": 0.12, "spread_as_percent_of_the_mean_size": 28}}, "explaining_quantities": {"about": "These are for the first supercell, and the charges that came out stable, except those whose energy is only an estimate. Each functional relaxes from the last one's structure, and stops once it's predicted to gain under 8 meV more (16 in r²SCAN, after its first step), so distances may be a few hundredths of an Å off its own minimum, or still the last one's. One k-point can split bonds that should be equal, by as much as 6% for a soft centre in a narrow gap, and so a splitting of that size doesn't show a real distortion. A guest's move off its site may be false too. Orbitals are Kohn–Sham ones at the supercell's one k-point, which misses the band edges, and count from that functional's own valence-band top with no correction for the cell's charge, so they aren't transition levels. The nearest atoms needn't all be bonded.", "host_band_edges_on_r²SCAN+rVV10's_structure_with_the_mean_potentials_aligned": {"r²SCAN+rVV10": {"valence_band_top_eV": 0.0, "conduction_band_bottom_eV": 0.73}, "HSE06": {"valence_band_top_eV": -0.23, "conduction_band_bottom_eV": 0.86}}, "host_static_permittivity_in_r²SCAN_principal_values": [13.6, 13.6, 13.6], "r²SCAN+rVV10": {"moments_and_shares": "within VASP's atomic spheres", "nearest_atoms_of_the_replaced_atom_Å": {"Ga": [2.65, 2.65], "Al": [2.66, 2.66]}, "by_charge": {"0": {"no_atom_moved_in_this_functional": true, "nearest_atoms_Å": {"Al": [2.5, 2.5], "Ga": [2.52, 2.52]}, "guest_off_its_site_Å": 0.0, "largest_move_of_a_host_atom_Å": 0.16, "the_cell's_moment_μB": 0, "highest_filled_orbital": {"eV": -0.17, "percent_on_the_guest": 2}, "lowest_empty_orbital": {"eV": 1.4, "percent_on_the_guest": 6}}}}, "HSE06": {"moments_and_shares": "Hirshfeld's and Voronoi's, in our DFT code", "nearest_atoms_of_the_replaced_atom_Å": {"Ga": [2.65, 2.65], "Al": [2.66, 2.66]}, "by_charge": {"0": {"no_atom_moved_in_this_functional": true, "nearest_atoms_Å": {"Al": [2.5, 2.5], "Ga": [2.52, 2.52]}, "guest_off_its_site_Å": 0.0, "largest_move_of_a_host_atom_Å": 0.16, "the_cell's_moment_μB": 0, "highest_filled_orbital": {"eV": -0.21, "percent_on_the_guest": 2}, "lowest_empty_orbital": {"eV": 1.79, "percent_on_the_guest": 4}}}}, "DD-RSH-CAM": {"moments_and_shares": "Hirshfeld's and Voronoi's, in our DFT code", "nearest_atoms_of_the_replaced_atom_Å": {"Al": [2.65, 2.65], "Ga": [2.66, 2.66]}, "by_charge": {"0": {"no_atom_moved_in_this_functional": true, "nearest_atoms_Å": {"Al": [2.49, 2.5], "Ga": [2.52, 2.52]}, "guest_off_its_site_Å": 0.0, "largest_move_of_a_host_atom_Å": 0.16, "the_cell's_moment_μB": 0, "highest_filled_orbital": {"eV": -0.2, "percent_on_the_guest": 2}, "lowest_empty_orbital": {"eV": 1.81, "percent_on_the_guest": 4}}}}}, "structure": {"host": {"relaxed_in": "r²SCAN+rVV10", "relaxed_by": "our DFT code", "cell": {"a": 4.338, "c": 6.129}, "sites": [["Ga", "1a", 0, 0, 0], ["Al", "1c", 0.5, 0.5, 0.5], ["Sb", "2g", 0, 0.5, 0.2487]], "starting_structure": "an ordered model of a disordered alloy, made by putting other elements into a structure from the Materials Project or the Crystallography Open Database and relaxing it with the learned potential PET-OMat"}, "defect_in_r²SCAN+rVV10": {"supercell_vectors_Å": [[-4.338, -8.677, -6.129], [4.338, -8.677, 6.129], [-8.677, 4.338, 6.129]], "the_16_nearest_atoms_from_the_guest_by_charge_Å": {"0": [["Al", -2.04, 0.01, 1.45], ["Al", 2.04, 0.0, 1.45], ["Ga", 0.0, -2.06, -1.44], ["Ga", 0.0, 2.07, -1.43], ["Sb", -2.16, -2.14, -3.01], ["Sb", 2.15, -2.15, -3.02], ["Sb", 2.15, 2.15, -3.02], ["Sb", -2.15, 2.15, -3.01], ["Sb", 4.29, -0.01, -0.01], ["Sb", 2.14, 2.15, 3.05], ["Sb", 2.14, -2.15, 3.05], ["Sb", -2.15, -2.14, 3.05], ["Sb", -4.3, 0.02, 0.02], ["Sb", -2.15, 2.15, 3.05], ["Sb", -0.01, -4.32, 0.0], ["Sb", 0.01, 4.33, 0.0]]}}}, "notes": {"on all the methods": ["Charges from +2 to −2 were calculated, in a supercell of 48 atoms whose images lie 11.5 Å apart. There, at one mean-value k-point, away from Γ, VASP relaxed 24 defect structures with PBEsol, and then, with r²SCAN+rVV10, the best at each charge that the defect held. A relaxation stops, often at its first step in the second functional, once it is predicted to gain under 4 meV more in the first or 8 meV in the second (16 after its first step), and that gain is counted. One that runs out of steps may have up to 50 meV left. The size correction (after Kumagai and Oba) uses a static permittivity of 13.6. Of the structures in PBEsol, 4 began from random distortions, at a charge of 0. Where PBEsol left other forms near the best there, the lowest few were relaxed in r²SCAN+rVV10 too. That stage found no clearly lower state that is counted.", "An electron that might trap itself beside it wasn't sought.", "Only the nearest neighbours are listed, so longer bonds may be left out.", "Every value leaves out spin–orbit coupling, which in r²SCAN+rVV10 narrows the host's gap by 0.21 eV (28%).", "The host was relaxed with its symmetry kept. On a coarser k-mesh that both codes took, VASP's gap with the supercell's PAW files differs from our DFT code's in HSE06 by +0.032 eV (+2.9%), and in DD-RSH-CAM by +0.132 eV (+11.2%). The conduction-band bottom is set by our DFT code's gap, so depths below it from VASP's cells would change by as much against VASP's own.", "DD-RSH-CAM's share of exact exchange comes from the electronic permittivity in r²SCAN, and wasn't made self-consistent. Fitted to the screening in the random-phase approximation on r²SCAN's bands, its inverse range is 1.15 Å⁻¹.", "The search can still miss a lower structure. In 91 settled defects of a random sample, twelve further random starting structures at each charge that they held lowered the least energy at some Fermi level by over 0.1 eV in 11, in r²SCAN's first supercell. The median of those falls was 0.4 eV (17% of the gap), and the largest 1.9 eV. Counting unstable charges too, 27 of 424 states fell by over 0.1 eV. This record's values include no such further random structures.", "To scale any error here, 0.1 eV is 9.1% of this crystal's gap in HSE06. The tests and other runs of ours that the methods' notes cite mostly used earlier builds of the programs."], "on r²SCAN+rVV10": ["Aligned by the mean electrostatic potential, HSE06's valence-band top lies 0.23 eV below r²SCAN+rVV10's, and its conduction-band bottom 0.13 eV above r²SCAN+rVV10's, whose gap is 0.73 eV with the supercell's settings. Unless it is said below, a deep level stays put while those edges move, so its depth changes by that edge's shift.", "With r²SCAN+rVV10, VASP also relaxed the states that are stable or nearly so in a larger supercell, of 96 atoms whose images lie 15.0 Å apart, and corrected them likewise. That changed their energies by 0.00 eV at 0. In that cell they and the perfect crystal were last relaxed with four k-points in place of one, which by itself changed their energies by up to 0.01 eV. The results include those changes, while the structures are the first cell's. Any other charge takes the change of the nearest one that was repeated. Counting from the valence-band top, the first cell alone gave no level in the gap.", "The defect is neutral at every Fermi level, with no level in the gap.", "At a charge of 0, it has 2 Al at 2.50 Å and 2 Ga at 2.52 Å, where Sb had 2 Ga at 2.65 Å and 2 Al at 2.66 Å.", "These energies put the crystal 4 meV per atom above its competing phases of other formulas, which is within the functional's error, so it is taken as level with them, which narrows the chemical potentials' range or fixes them.", "The chemical potentials rest on energies at 0 K in r²SCAN+rVV10, by our DFT code, of the elements, the host and any competing phases, each relaxed within its symmetry and searched for lower magnetic states in small cells. Those phases were picked from lists of known and predicted crystals by earlier calculations and learned potentials' estimates, so one may have been missed. Unmeasured cells that seem to be only the host with a little of the guest weren't counted.", "The formation energy depends only on the difference between the two chemical potentials, and other pairs may give the same."], "on HSE06": ["Our DFT code then relaxed the perfect cell and one of the defect's structures in HSE06, on the same lattice but without dispersion forces. The perfect cell's atoms moved by up to 0.01 Å, which gained 0.00 eV, and the defect's structures were given the same moves beforehand. The valence-band top and the gap of 1.09 eV are HSE06's by our DFT code for the crystal's own cell, whose atoms were relaxed likewise, but on a k-mesh and with its symmetry kept. That hardly changed the gap.", "At each structure's end our DFT code searched for a lower electronic state, with the net spin free. The atoms were held in that search, so it can miss a state that is lower only once they have moved. For the states that count it found none more than 0.03 eV lower.", "With r²SCAN+rVV10, VASP also relaxed the states that are stable or nearly so in a larger supercell, of 96 atoms whose images lie 15.0 Å apart, and corrected them likewise. That changed their energies by 0.00 eV at 0. In that cell they and the perfect crystal were last relaxed with four k-points in place of one, which by itself changed their energies by up to 0.01 eV. HSE06 wasn't run in that cell, and its energies at those charges are given the same changes. Any other charge takes the change of the nearest one that was repeated.", "The defect is neutral at every Fermi level, with no level found in the gap. No positive state was found to be stable in the gap. No negative state was found to be stable in the gap.", "Counting from the valence-band top, the study from r²SCAN+rVV10's energies, in the same gap, has no level in the gap.", "At a charge of 0, it has 2 Al at 2.50 Å and 2 Ga at 2.52 Å, where Sb had 2 Ga at 2.65 Å and 2 Al at 2.66 Å.", "The defect's own relaxation in HSE06 gained 0.00 eV at 0."], "on DD-RSH-CAM": ["Our DFT code then relaxed the perfect cell and one of the defect's structures in DD-RSH-CAM, on the same lattice but without dispersion forces. The perfect cell's atoms moved by up to 0.02 Å, which gained 0.02 eV, and the defect's structures were given the same moves beforehand. The valence-band top and the gap of 1.16 eV are DD-RSH-CAM's by our DFT code for the crystal's own cell, whose atoms were relaxed likewise, but on a k-mesh and with its symmetry kept. That narrowed the gap by 0.01 eV. DD-RSH-CAM's share of exact exchange falls from 100% at short range to 8% at long range, which is the inverse of the crystal's electronic permittivity, and is half way between at 0.4 Å.", "At each structure's end our DFT code searched for a lower electronic state, with the net spin free. The atoms were held in that search, so it can miss a state that is lower only once they have moved. For the states that count it found none more than 0.03 eV lower.", "With r²SCAN+rVV10, VASP also relaxed the states that are stable or nearly so in a larger supercell, of 96 atoms whose images lie 15.0 Å apart, and corrected them likewise. That changed their energies by 0.00 eV at 0. In that cell they and the perfect crystal were last relaxed with four k-points in place of one, which by itself changed their energies by up to 0.01 eV. DD-RSH-CAM wasn't run in that cell, and its energies at those charges are given the same changes. Any other charge takes the change of the nearest one that was repeated.", "The defect is neutral at every Fermi level, with no level found in the gap. No positive state was found to be stable in the gap. No negative state was found to be stable in the gap.", "Counting from the valence-band top, the study from r²SCAN+rVV10's energies, in HSE06's gap of 1.1 eV, has no level in the gap.", "At a charge of 0, it has 2 Al at 2.50 Å and 2 Ga at 2.52 Å, where Sb had 2 Al at 2.65 Å and 2 Ga at 2.66 Å.", "The defect's own relaxation in DD-RSH-CAM gained 0.00 eV at 0."]}, "run_times": ["HSE06 single point, with a search for lower states, in our DFT code (48 atoms): 128 s on 8 vCPUs (AMD EPYC).", "HSE06 relaxation, with a search for lower states, in our DFT code, 2 runs (48 atoms): 73 to 218 s each on 8 vCPUs (AMD EPYC).", "HSE06 band edges of the host in our DFT code (4 atoms): 7 s on 16 vCPUs (AMD EPYC).", "HSE06 relaxation of the host's own cell in our DFT code (4 atoms): 20 s on 8 vCPUs (Intel Xeon).", "HSE06 band edges of the host in our DFT code (4 atoms): 28 s on 8 vCPUs (Intel Xeon).", "DD-RSH-CAM single point, with a search for lower states, in our DFT code (48 atoms): 149 s on 8 vCPUs (AMD EPYC).", "DD-RSH-CAM relaxation, with a search for lower states, in our DFT code, 2 runs (48 atoms): 109 to 417 s each on 8 vCPUs (AMD EPYC, Intel Xeon).", "DD-RSH-CAM band edges of the host in our DFT code (4 atoms): 7 s on 16 vCPUs (AMD EPYC).", "DD-RSH-CAM relaxation of the host's own cell in our DFT code (4 atoms): 11 s on 8 vCPUs (AMD EPYC).", "DD-RSH-CAM band edges of the host in our DFT code (4 atoms): 43 s on 8 vCPUs (Intel Xeon).", "HSE06 single point of a reference in our DFT code, 2 runs (2 atoms): 18 to 28 s each on 8 vCPUs (AMD EPYC).", "r²SCAN+rVV10 single point, with a search for lower states, in our DFT code, 2 runs (48 atoms): 76 to 133 s each on 8 vCPUs (Intel Xeon).", "r²SCAN+rVV10 single point of a reference in our DFT code, 2 runs (2 atoms): 8 to 18 s each on 8 vCPUs (Intel Xeon)."]}